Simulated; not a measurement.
{"formula": "Ti3GaC2", "space_group": "P6_3/mmc", "property": "phonon-limited electrical resistivity", "method": {"name": "Harmonic phonons and their coupling to the electrons by linear response in r²SCAN, without spin–orbit coupling, and then the Boltzmann equation, whose result our own script scales to the converged plasma energy", "program": "dft", "known_error": "In our tests it gave 0.35 to 1.6 times the measured resistivities of 37 compounds, and typically 0.85 times."}, "notes": ["The mesh of phonons stands for a supercell 12 Å wide. The electrons' smearing of 0.4 eV, with which the phonons were calculated, can hide a weak charge-density wave. For the sums over the Fermi surface, the phonons and their coupling were interpolated onto a much denser mesh.", "The resistivity that is given without an axis is the inverse of the conductivity's mean over directions, the mean free path is a mean too, and the plasma energy a root mean square.", "The wire is a square one along the best of three directions at right angles, whose walls scatter every electron diffusely. Wires in other directions may differ: in our two tests on cubic metals, they gave up to 7% more in NiAl, and about twice as much in ReO₃.", "In our tests on 20 superconductors, λ in r²SCAN was typically 1.5 times the value inferred from experiment."], "caution": "Some of these results are doubtful; see the notes after them.", "structure": {"cell": {"a": 3.078, "c": 18.25}, "sites": [["Ti", "2a", 0, 0, 0], ["Ti", "4f", "1/3", "2/3", 0.1296], ["Ga", "2b", 0, 0, 0.25], ["C", "4f", "1/3", "2/3", 0.5709]], "relaxed_in": "r²SCAN", "starting_structure": "a calculated one from the Materials Cloud three-dimensional crystals database, as copied in the data set Massive Atomic Diversity"}, "values": {"resistivity_300K_microohm_cm": 19, "resistivity_by_axis_300K_microohm_cm": {"a": 14, "c": 72}, "resistivity_rise_300K_percent_per_K": 0.41, "resistivity_77K_microohm_cm": 2.4, "resistivity_of_8nm_wire_along_best_of_three_axes_300K_microohm_cm": 25, "current_weighted_mean_free_path_300K_nm": 10, "drude_lifetime_300K_fs": 20, "electronic_thermal_conductivity_by_wiedemann_franz_300K_W_per_m_K": 38, "plasma_energy_eV": 3.6, "plasma_energy_by_axis_eV": {"a": 4.2, "c": 1.7}, "root_mean_square_fermi_speed_1e6_m_per_s": 0.47, "states_of_both_spins_at_fermi_level_per_eV_per_atom": 0.28, "electron_phonon_coupling_lambda": 0.23, "transport_electron_phonon_coupling": 0.27, "phonon_energy_below_which_half_of_the_transport_coupling_lies_meV": 23, "phonon_energy_below_which_half_of_the_resistivity_at_77K_lies_meV": 12}, "ground_state": {"method": "r²SCAN", "program": "dft", "energy_above_hull_meV_per_atom": 0, "magnetic_order": "none"}, "notes_on_the_results": {"notes": ["In μΩ cm, the resistivity is 1207 times the transport coupling, λ_tr, over the square of the plasma energy in eV, times 0.86 for how fully 300 K excites the phonons, and times 0.88 for the rest: the current favours the states that scatter least, and the bands change within kT of the Fermi level. The rise with temperature and the value at 77 K are by Ziman's formula, which at 77 K lay 10 to 80% above the full Boltzmann equation in our tests.", "The mean free path isn't scaled to the converged plasma energy, and its convergence with the mesh for the Fermi surface wasn't checked. With an eighth of the points on the mesh for the Fermi surface, the resistivity comes out 6% higher, and changes by up to 6% along single directions, and the wire's differs by 1%. That is usually mostly the coarser mesh's own error, and no error bar. The full mesh's density of states is within 3% of the converged one. The phonons' own mesh wasn't refined. At q = (0, 0, 0.5) and q = (0.5, 0, 0.5) in the reciprocal axes of the cell that is given, where a distortion would double the primitive cell, the phonons are merely interpolated, so an instability there could be missed."]}, "run_times": {"this_property": ["r²SCAN single point, 2 runs (12 atoms): 7 s (128 k-points) and 16 s (768 k-points) on 4 vCPUs (AMD EPYC).", "r²SCAN relaxation (12 atoms, 288 k-points, 3 steps): 6 s on 16 vCPUs (AMD EPYC).", "r²SCAN DFPT electron–phonon coupling with its ground state, Boltzmann resistivity and Eliashberg equations (12 atoms, 432 k-points, 16-point q-mesh, 8,192-point fine k- and q-mesh): 2.0 h on 60 vCPUs (Intel Xeon).", "Together these used 123 vCPU-hours."]}}